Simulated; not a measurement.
{"formula": "Na2ScSbS4", "space_group": "Imma", "property": "relaxed structure and formation energy", "method": {"name": "r²SCAN", "program": "dft", "known_error": "On compounds other than oxides and halides in our tests, it missed measured formation enthalpies by 0.06 eV per atom and volumes by 1.6% on average. Its competing phases and elements may have used any of our builds. Put on one zero, their energies agreed within 0.13 meV per atom in nine of ten, but about one magnetic run in fifty ended in another state."}, "notes": ["A learned potential took the relaxation's first steps, and DFT finished it. No distortion of lower symmetry was looked for, except any that an order of spins or orbitals brings, so the crystal may be unstable against one.", "The values with spin–orbit coupling rest on a further run, with no atom moved. All the others leave it out.", "The hull is built from a list of measured and predicted phases of these elements, in the same method. Most of those were relaxed by a learned potential and then loosely by DFT, which in a few left the potential's cell as it was.", "In our tests the cohesive energies of 22 transition metals missed by 0.4 eV per atom on average, and a compound carries its elements' errors in proportion.", "A label such as Na1 counts that element's sites, in the structure's order.", "Our list of phases has no other structure of this formula, so none was compared.", "The gap in r²SCAN is typically 20 to 30% too narrow, by our tests."], "structure": {"cell": {"a": 7.754, "b": 7.909, "c": 11.111}, "sites": [["Na", "4a", 0, 0, 0], ["Na", "4c", 0.25, 0.25, 0.25], ["Sc", "4d", 0.25, 0.25, 0.75], ["Sb", "4b", 0, 0, 0.5], ["S", "8h", 0, 0.0246, 0.7449], ["S", "8i", 0.2437, 0.25, 0.5146]], "relaxed_in": "r²SCAN", "before_relaxation": {"source": "a calculated one from the Alexandria database", "space_group": "Imma", "cell": {"a": 7.791, "b": 7.961, "c": 11.177}, "sites": [["Na", "4a", 0, 0, 0], ["Na", "4c", 0.25, 0.25, 0.25], ["Sc", "4d", 0.25, 0.25, 0.75], ["Sb", "4b", 0, 0, 0.5], ["S", "8h", 0, 0.0257, 0.7445], ["S", "8i", 0.243, 0.25, 0.515]]}}, "values": {"formation_energy_eV_per_atom": -1.375, "energy_above_hull_meV_per_atom": 38, "cohesive_energy_eV_per_atom": 3.94, "band_gap_eV": 1.59, "gap_is_direct": false, "least_direct_gap_eV": 1.69, "density_g_per_cm3": 3.32, "volume_Å3_per_atom": 21.3, "magnetic_order": "none", "formation_energy_with_spin_orbit_eV_per_atom": -1.371, "band_gap_with_spin_orbit_eV": 1.56, "least_direct_gap_with_spin_orbit_eV": 1.68, "dimensions_of_bonding": 3, "is_polar": false, "nearest_neighbours_Å": {"Sc–S": 2.62, "Sb–S": 2.73, "Na–S": 2.81}, "neighbours": {"Na1": "6 S (4 at 2.81 and 2 at 2.84 Å) [NaS₆ octahedron, angles 84 to 96°]", "Na2": "6 S (4 at 2.91 and 2 at 2.94 Å) [NaS₆ octahedron, angles 84 to 96°]", "Sc": "6 S (2 at 2.62 and 4 at 2.63 Å) [ScS₆ octahedron, angles 85 to 95°]", "Sb": "6 S (2 at 2.73 and 4 at 2.74 Å) [SbS₆ octahedron, angles 84 to 96°]", "S1": "2 Sc at 2.63 Å, 1 Sb at 2.73 Å and 3 Na (1 at 2.84 and 2 at 2.91 Å)", "S2": "1 Sc at 2.62 Å, 2 Sb at 2.74 Å and 3 Na (2 at 2.81 and 1 at 2.94 Å)"}, "shortest_distances_of_other_pairs_Å": {"Na–Na": 3.88, "Na–Sb": 3.88, "Sc–Sc": 3.88, "Na–Sc": 3.92, "Sc–Sb": 3.92, "Sb–Sb": 3.95}, "lowest_mixture_of_other_formulas": [{"formula": "NaSbS2", "space_group": "C2/c", "share_of_atoms": 0.5, "formation_energy_eV_per_atom": -0.808, "structure_is_from": "the Materials Project"}, {"formula": "NaScS2", "space_group": "R-3m", "share_of_atoms": 0.5, "formation_energy_eV_per_atom": -2.018, "structure_is_from": "the Materials Project"}], "energy_above_that_mixture_meV_per_atom": 38}, "notes_on_the_results": {"notes": ["Through its 6 S, Na1 shares edges with 6 Na, 4 Sc and 2 Sb, and corners with 6 Sb. Through its 6 S, Na2 shares edges with 6 Na, 2 Sc and 4 Sb, and corners with 6 Sc. Through its 6 S, Sc shares edges with 6 Na, 2 Sc and 4 Sb, and corners with 6 Na. Through its 6 S, Sb shares edges with 6 Na, 4 Sc and 2 Sb, and corners with 6 Na.", "The formation energy is relative to bcc Na, hcp Sc (ferromagnetic in r²SCAN, unlike the real metal; the moments lower that metal by about 40 meV per Sc atom), rhombohedral Sb and orthorhombic S₈.", "No moments survive from a start with parallel spins.", "The band gap is indirect, from the zone-boundary point k = (0, 0, 1) to Γ. The least direct gap lies at the zone-boundary point k = (0, 0, 1). Here k is in the reciprocal axes of the conventional cell."]}, "run_times": {"relaxation_and_ground_state": ["The learned potential PET-MAD, first guess at the structure, which DFT may not use (16 atoms): 14 s on 4 vCPUs (Intel Xeon).", "r²SCAN single point, 3 runs (16 atoms): from 10 s (16 k-points) to 22 s (5×5×5 k-mesh) on 4 vCPUs (Intel Xeon), summing to 52 s.", "r²SCAN relaxation (16 atoms, 3×3×3 k-mesh, 5 steps): 23 s on 4 vCPUs (Intel Xeon).", "r²SCAN single point with band energies (16 atoms, 3×3×3 k-mesh, bands at 55 k-points): 16 s on 16 vCPUs (Intel Xeon).", "r²SCAN single point with band energies (16 atoms, 3×3×3 k-mesh, bands at 18 k-points): 18 s on 4 vCPUs (Intel Xeon).", "r²SCAN+SOC single point with band energies (16 atoms, 16 k-points, bands at 9 k-points): 11 s on 16 vCPUs (Intel Xeon).", "Together these used 14 vCPU-minutes."]}}